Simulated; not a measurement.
{"material": "amorphous SiO₂/largely crystalline HfO₂ with an oxide layer of 75% Dy and 25% Ge", "family": "dipole layers between amorphous silica and largely crystalline hafnia", "design": {"dopant": "Ge", "codopant": "Dy", "share": 75}, "added_cations_1e14_per_cm2": {"Dy": 5.44, "Ge": 1.81}, "method": "Learned potentials made this structure. NEP89 quenched the two films, and PET-MAD relaxed them, and then, with every mass set to 25 u, melted the middle of the stack at 5000 K, held it at 3200 K for 4.5 ps, cooled it to 1400 K in 9 ps and then to 100 K, and relaxed it. r²SCAN in our DFT code at 500 eV (PAW, Γ point, dipole correction) then relaxed it for up to 12 steps, towards 0.12 eV/Å. Atoms tagged 0 stayed where the potentials put them, and those tagged 2 moved as one body. The undoped stacks' and crystalline oxides' values were calculated beforehand in our DFT code, with the same PAW files. A threshold shift is the vacuum step of a blank, which is the same stack with a layer of HfO₂, less this stack's. The learned potential is poor for open 4f shells, so it melted Y in place of Dy, and only the DFT relaxation tells the two apart. There Dy is trivalent, with its 4f electrons held in the core, so their levels are left out of the gap.", "check_against_measurements": "This method missed its check: for six elements, differences between mean shifts were 0.32 V off, where 0.25 was allowed and predicting no change gives 0.44. That supports a large change's direction, and not its size. The other quantities are unchecked. Measured with Dy alone, in other stacks: about −0.25 V from a 1 nm cap, of which an unknown share reached the interface (Van Elshocht et al., Journal of Vacuum Science and Technology B 27, 209, 2009). No measured shift was compared for Ge.", "limits": "There is no silicon channel, gate metal or fixed charge, and the layer was put at the interface by hand. The potentials have no explicit long-range electrostatics. PET-MAD's energies favour large dipoles more than r²SCAN's do, so it probably exaggerates differences between layers. The slab's free faces can set its gap. The melt's height is fixed by an assumed volume for each oxide, which the added thickness mostly repeats.", "note": "This is one small glass. Its step scatters from glass to glass by 0.6 to 1.2 V, depending on the layer, so only the mean of many is a prediction. A state's shares are as our DFT code divides it among the atoms, and another division would give other shares.", "caution": "Some of these results are doubtful; see the notes after them.", "zero_of_the_shifts": "The blank only adds HfO₂ to HfO₂, which should shift nothing, yet its vacuum step lies 0.26 ± 0.05 V from that of the stack with no layer, for an unknown cause. So the zero of these shifts is unsure by about that much, and those from the blank were mostly more negative than the measured ones.", "threshold_shift_of_all_cells_V": {"mean": -0.312, "standard_error": 0.073, "cells": 125, "mean_from_the_stack_with_no_layer": -0.043}, "r2SCAN": {"vacuum_step_hafnia_less_silica_eV": -1.22, "slab_gap_eV": 3.912, "highest_filled_state_shares": {"Si": 0.01, "O": 0.94, "Hf": 0.01, "Dy": 0.03, "Ge": 0.0}, "lowest_empty_state_shares": {"Si": 0.0, "O": 0.46, "Hf": 0.38, "Dy": 0.02, "Ge": 0.14}, "threshold_shift_V": -0.693, "largest_force_left_eV_per_angstrom": 0.104, "dopants": {"Dy": {"effective_coordination_number": 5.51, "oxygen_bond_angstrom": 2.264, "share_of_its_oxygens_on_Si": 0.28, "share_of_its_oxygens_on_Hf": 0.64}, "Ge": {"effective_coordination_number": 3.82, "oxygen_bond_angstrom": 1.777, "share_of_its_oxygens_on_Si": 0.25, "share_of_its_oxygens_on_Hf": 0.5}}, "Si_O_Si_bridges": 42, "oxygens_on_one_Si": 12, "O_O_bonds": 0}, "structure_from_the_learned_potentials": {"cell_angstrom": [10.5, 10.5, 29.0], "elements": "Si Si O O O O Si Si O Si Si Si O O Si O O O O O Si Si Si O Si Si O O Si Si O Si O O O O O Si Si O O O O O O O O O O O Si O Si O O O Si O O O Si O O O O O O O O Si Si O O O O O O O O Hf Hf O Hf Hf O O Hf O O Hf Hf O O O Hf O O O O O O O Hf O O Hf Hf Hf Hf O O Hf Hf O O O Hf Hf O O O O O O Hf O O Hf Hf O O O O Hf O O Hf O O O Hf O Hf O O O O O O O Dy O Dy Dy Ge O O Ge O Dy Dy O Dy O O", "tags": "010100010111011111010101011000001110111100011011101101011010000110011010122222112222222112211212121211111112222112212221112122121212211111221111111111111111111111111", "positions_angstrom": [[0.085, 1.847, 6.219], [1.097, 8.202, 9.219], [5.733, 1.923, 8.881], [9.237, 3.945, 12.474], [9.48, 2.924, 5.588], [9.494, 8.159, 6.159], [8.336, 3.964, 6.214], [0.603, 9.47, 11.74], [6.788, 7.422, 5.929], [3.32, 2.62, 11.4], [6.859, 1.626, 10.03], [3.209, 10.449, 12.579], [6.843, 3.628, 5.64], [2.764, 6.818, 11.3], [4.159, 7.656, 11.288], [4.426, 3.286, 12.423], [5.34, 6.808, 12.033], [9.653, 10.146, 11.428], [8.656, 5.58, 6.11], [7.481, 6.926, 13.817], [0.212, 9.227, 6.51], [9.75, 4.691, 11.137], [4.4, 2.756, 8.486], [8.608, 5.723, 10.517], [8.275, 7.118, 6.591], [8.748, 7.127, 9.715], [1.478, 9.234, 10.398], [4.267, 8.167, 5.147], [3.259, 9.254, 5.898], [3.869, 7.798, 8.266], [1.657, 8.867, 5.786], [5.261, 3.991, 5.901], [9.121, 1.323, 14.237], [6.417, 4.624, 13.282], [0.533, 8.014, 12.437], [4.216, 2.88, 5.276], [3.856, 9.008, 12.15], [0.243, 8.056, 16.253], [6.082, 6.265, 13.375], [3.638, 3.152, 9.863], [1.594, 2.156, 5.67], [10.28, 0.24, 6.023], [2.362, 7.375, 8.694], [4.607, 7.916, 9.728], [1.523, 10.472, 12.633], [8.092, 7.309, 8.211], [8.344, 1.686, 9.385], [3.68, 1.009, 11.443], [6.707, 2.659, 11.295], [3.715, 9.208, 7.468], [6.005, 3.126, 12.702], [8.062, 8.254, 10.649], [5.203, 6.975, 5.827], [6.318, 1.922, 13.837], [8.313, 3.641, 7.795], [7.534, 9.774, 12.885], [8.056, 9.702, 11.357], [0.012, 2.103, 7.82], [10.367, 7.245, 9.608], [4.516, 6.73, 7.266], [3.172, 1.799, 5.947], [5.078, 5.465, 5.201], [3.427, 1.845, 7.558], [0.542, 5.542, 11.772], [10.014, 3.656, 9.883], [3.462, 0.288, 5.39], [4.916, 3.97, 7.513], [9.962, 9.509, 16.431], [6.945, 0.098, 10.567], [9.313, 2.744, 8.689], [1.532, 6.698, 12.365], [0.502, 9.185, 8.128], [0.358, 9.359, 19.79], [4.306, 4.213, 22.04], [1.83, 2.458, 23.797], [4.639, 5.963, 23.851], [9.889, 2.456, 23.852], [1.83, 5.96, 23.798], [3.173, 5.866, 16.541], [9.142, 5.811, 18.065], [3.196, 9.46, 22.324], [7.079, 9.462, 23.796], [5.784, 7.709, 23.426], [0.532, 4.205, 23.427], [4.306, 0.711, 22.041], [1.778, 7.711, 21.839], [0.531, 7.707, 23.426], [5.173, 4.275, 18.251], [3.714, 2.538, 16.515], [0.535, 0.706, 23.427], [8.447, 9.459, 22.324], [10.426, 4.358, 17.509], [0.383, 5.769, 19.787], [9.559, 0.708, 22.04], [4.146, 2.545, 18.47], [7.029, 7.706, 21.839], [2.641, 0.288, 17.916], [1.83, 9.458, 23.797], [2.918, 9.546, 20.178], [7.08, 5.962, 23.799], [8.068, 0.669, 18.229], [5.208, 0.736, 18.061], [6.668, 4.247, 19.767], [5.572, 6.005, 20.041], [5.666, 2.461, 19.918], [1.433, 7.605, 19.737], [4.047, 5.939, 18.556], [3.195, 5.962, 22.325], [5.781, 0.709, 23.427], [4.638, 9.459, 23.851], [7.076, 2.458, 23.796], [4.192, 9.331, 18.376], [1.229, 0.227, 16.458], [9.889, 5.957, 23.849], [1.779, 4.21, 21.841], [7.919, 4.176, 18.253], [8.446, 2.456, 22.325], [8.446, 5.957, 22.324], [4.636, 2.463, 23.853], [8.152, 9.459, 20.225], [8.163, 6.065, 20.014], [2.851, 7.734, 18.369], [9.556, 4.205, 22.041], [0.559, 2.744, 19.88], [3.196, 2.462, 22.324], [7.028, 0.709, 21.84], [3.048, 2.078, 20.135], [5.781, 4.211, 23.428], [9.269, 9.58, 18.502], [7.026, 4.211, 21.842], [10.287, 7.086, 15.132], [1.779, 0.712, 21.84], [9.557, 7.708, 22.037], [6.764, 7.674, 19.71], [7.989, 8.043, 18.053], [5.417, 7.498, 18.021], [6.72, 0.736, 19.73], [0.201, 0.782, 18.125], [4.307, 7.711, 22.038], [9.889, 9.457, 23.851], [1.608, 0.671, 19.754], [2.865, 5.992, 20.252], [3.332, 7.391, 15.349], [5.641, 9.421, 19.814], [5.165, 6.772, 14.674], [2.3, 6.659, 13.807], [8.149, 2.428, 20.249], [1.203, 1.846, 15.485], [4.393, 9.067, 16.272], [3.602, 0.278, 14.085], [9.122, 5.455, 14.412], [0.125, 7.488, 17.818], [9.365, 2.565, 18.443], [1.808, 3.965, 16.274], [1.4, 4.316, 19.94], [1.87, 2.871, 11.972], [6.861, 10.2, 15.412], [7.615, 0.567, 14.082], [1.727, 8.707, 15.912], [4.881, 0.8, 15.67], [0.305, 2.513, 13.427], [2.567, 4.149, 18.574], [6.813, 7.853, 15.981], [0.437, 4.265, 14.663], [8.136, 6.058, 16.358]]}, "structure_after_r2SCAN": {"cell_angstrom": [10.5, 10.5, 29.0], "elements": "Si Si O O O O Si Si O Si Si Si O O Si O O O O O Si Si Si O Si Si O O Si Si O Si O O O O O Si Si O O O O O O O O O O O Si O Si O O O Si O O O Si O O O O O O O O Si Si O O O O O O O O Hf Hf O Hf Hf O O Hf O O Hf Hf O O O Hf O O O O O O O Hf O O Hf Hf Hf Hf O O Hf Hf O O O Hf Hf O O O O O O Hf O O Hf Hf O O O O Hf O O Hf O O O Hf O Hf O O O O O O O Dy O Dy Dy Ge O O Ge O Dy Dy O Dy O O", "tags": "010100010111011111010101011000001110111100011011101101011010000110011010122222112222222112211212121211111112222112212221112122121212211111221111111111111111111111111", "positions_angstrom": [[0.085, 1.847, 6.219], [1.063, 8.151, 9.191], [5.733, 1.923, 8.881], [9.094, 3.697, 12.273], [9.48, 2.924, 5.588], [9.494, 8.159, 6.159], [8.336, 3.964, 6.214], [0.477, 9.359, 11.7], [6.788, 7.422, 5.929], [3.21, 2.47, 11.326], [6.841, 1.521, 9.989], [3.057, 10.306, 12.478], [6.843, 3.628, 5.64], [2.595, 6.696, 11.213], [4.013, 7.501, 11.242], [4.278, 3.053, 12.44], [5.15, 6.559, 11.935], [9.533, 10.04, 11.393], [8.656, 5.58, 6.11], [7.317, 6.721, 13.636], [0.212, 9.227, 6.51], [9.677, 4.568, 11.055], [4.4, 2.756, 8.486], [8.546, 5.588, 10.417], [8.275, 7.118, 6.591], [8.73, 7.018, 9.685], [1.4, 9.166, 10.394], [4.267, 8.167, 5.147], [3.259, 9.254, 5.898], [3.869, 7.798, 8.266], [1.657, 8.867, 5.786], [5.261, 3.991, 5.901], [8.951, 1.114, 14.138], [6.31, 4.387, 13.21], [0.445, 7.916, 12.407], [4.216, 2.88, 5.276], [3.704, 8.842, 12.123], [0.062, 7.716, 15.944], [5.926, 6.017, 13.251], [3.632, 3.112, 9.864], [1.594, 2.156, 5.67], [10.28, 0.24, 6.023], [2.362, 7.375, 8.694], [4.567, 7.861, 9.742], [1.367, 10.389, 12.585], [8.092, 7.309, 8.211], [8.354, 1.731, 9.457], [3.535, 0.844, 11.326], [6.595, 2.38, 11.351], [3.715, 9.208, 7.468], [5.853, 2.877, 12.706], [8.019, 8.079, 10.662], [5.203, 6.975, 5.827], [6.159, 1.697, 13.859], [8.313, 3.641, 7.795], [7.294, 9.665, 12.706], [7.95, 9.568, 11.241], [0.012, 2.103, 7.82], [10.35, 7.162, 9.57], [4.516, 6.73, 7.266], [3.172, 1.799, 5.947], [5.078, 5.465, 5.201], [3.427, 1.845, 7.558], [0.36, 5.438, 11.804], [10.106, 3.652, 9.79], [3.462, 0.288, 5.39], [4.916, 3.97, 7.513], [9.754, 9.148, 16.119], [6.945, -0.07, 10.3], [9.313, 2.744, 8.689], [1.396, 6.572, 12.32], [0.502, 9.185, 8.128], [0.147, 8.967, 19.489], [4.069, 3.819, 21.727], [1.593, 2.063, 23.485], [4.402, 5.568, 23.539], [9.652, 2.061, 23.54], [1.593, 5.566, 23.486], [3.043, 5.424, 16.311], [8.96, 5.428, 17.788], [2.959, 9.065, 22.012], [6.842, 9.067, 23.484], [5.547, 7.314, 23.114], [0.295, 3.811, 23.115], [4.069, 0.316, 21.728], [1.542, 7.316, 21.526], [0.294, 7.312, 23.113], [4.978, 3.882, 17.979], [3.515, 2.19, 16.298], [0.298, 0.312, 23.115], [8.21, 9.064, 22.012], [10.252, 3.976, 17.243], [0.192, 5.396, 19.494], [9.322, 0.313, 21.727], [3.921, 2.179, 18.24], [6.792, 7.312, 21.526], [2.442, -0.065, 17.638], [1.593, 9.064, 23.485], [2.688, 9.122, 19.864], [6.843, 5.567, 23.486], [7.856, 0.283, 17.922], [5.006, 0.376, 17.837], [6.474, 3.851, 19.459], [5.393, 5.619, 19.754], [5.443, 2.084, 19.671], [1.264, 7.23, 19.403], [3.879, 5.556, 18.286], [2.958, 5.568, 22.012], [5.544, 0.314, 23.114], [4.401, 9.065, 23.539], [6.84, 2.064, 23.484], [3.995, 8.971, 18.112], [1.048, -0.107, 16.162], [9.652, 5.562, 23.537], [1.542, 3.815, 21.529], [7.72, 3.804, 17.937], [8.208, 2.062, 22.013], [8.209, 5.563, 22.012], [4.399, 2.068, 23.54], [7.944, 9.08, 19.914], [7.968, 5.674, 19.72], [2.659, 7.364, 17.982], [9.319, 3.81, 21.728], [0.303, 2.333, 19.568], [2.959, 2.067, 22.012], [6.792, 0.314, 21.528], [2.796, 1.685, 19.861], [5.544, 3.816, 23.116], [9.073, 9.208, 18.203], [6.789, 3.816, 21.529], [10.118, 6.756, 14.813], [1.542, 0.317, 21.527], [9.32, 7.314, 21.725], [6.569, 7.289, 19.409], [7.821, 7.653, 17.772], [5.229, 7.125, 17.731], [6.511, 0.363, 19.429], [-0.01, 0.387, 17.826], [4.07, 7.317, 21.725], [9.652, 9.062, 23.539], [1.373, 0.27, 19.449], [2.687, 5.693, 19.942], [3.204, 7.068, 15.283], [5.438, 9.027, 19.538], [5.02, 6.469, 14.557], [2.201, 6.417, 13.714], [7.932, 2.041, 19.92], [1.006, 1.535, 15.248], [4.246, 8.783, 16.031], [3.409, 0.151, 13.981], [8.939, 5.129, 14.156], [-0.048, 7.112, 17.498], [9.15, 2.176, 18.093], [1.644, 3.619, 16.017], [1.13, 3.896, 19.647], [1.735, 2.727, 11.81], [6.743, 9.883, 15.273], [7.466, 0.335, 13.997], [1.544, 8.384, 15.635], [4.765, 0.511, 15.508], [0.143, 2.222, 13.201], [2.365, 3.77, 18.354], [6.693, 7.555, 15.742], [0.259, 3.949, 14.434], [7.98, 5.7, 16.086]]}, "notes_on_the_results": {"known_limit": "Where our DFT code holds a lanthanide's 4f shell in the core, it uses pslibrary's PAW files with an added f projector. That projector was set by agreement with VASP, so a repeat in VASP isn't wholly independent. "}, "run_times": ["melt and quench of 2 cells with the learned potential PET-MAD, 64 runs (165 atoms): 2,456 to 5,057 s each on 4 vCPUs (AMD EPYC, Intel Xeon).", "r²SCAN relaxation in our DFT code, 128 runs (165 atoms): 150 to 1,393 s each on 16 vCPUs (AMD EPYC, Intel Xeon).", "HSE06 single point in our DFT code, 3 runs (165 atoms): 461 to 1,679 s each on 16 vCPUs (AMD EPYC, Intel Xeon)."]}